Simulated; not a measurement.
{"case": "Ni in place of Pt at the interface of PtSi(110) on Si(111)", "method": "The results below are calculated by density functional theory, and not measured. Each follows the name of its functional. The learned potential PET-MAD relaxed 249 starting structures. From its lowest, r²SCAN in our DFT code (PAW, 500 eV, Gaussian smearing of 0.1 eV) relaxed 18 to 0.02 eV/Å on a shifted 3×2 k-mesh, and gave the listed sites' values on 6×4. The slab has a dipole correction. Its two ends are held, at the distance that PET-MAD's relaxation or else the clean cell gave, unless r²SCAN's stress across it was over 0.3 GPa and so reset that. HSE06, also in our DFT code, ran on the whole cell at r²SCAN's structures. Its value is its difference from r²SCAN on 3×2, added to r²SCAN's. Taking that on 2×1 instead moves the energies and shifts that are given by up to 0.02 eV. For 2 of HSE06's sites our DFT code warned that a state with a gap or unpaired electrons might lie lower, which wasn't pursued. Band edges are the bulk crystal's in the same functional, placed in the cell by the potential at its atoms. For the lower density, only each region's lowest site, and any undistorted rival of a distorted one, were relaxed again by r²SCAN in a wider cell, with spin where they had it and values on 3×3. The meshes leave a change of under about 0.03 eV between the densities unresolved. A site has spin only where a moment is given. Nothing has spin–orbit coupling.", "check_against_measurements": "This method failed its check against measurements: r²SCAN missed 14 segregation and partition energies at silicides and germanides by 0.46 eV (root mean square), against 0.28 eV for guessing zero, though nearly all of those rest on one study each and about half weren't at equilibrium. Its shifts at the lowest site missed 22 measured changes in the effective barrier, mostly at unknown densities of dopant, by 0.26 eV, against 0.29 eV for guessing no change, and had the right sign for only 11 of the 15 that were 0.1 eV or more. No measurement tested the segregation energy from the semiconductor's interior, which site is lowest, the barriers themselves, or any value in HSE06 or at the lower density.", "numerical_checks": "In 24 cases at contacts, r²SCAN single points in VASP came within 0.08 eV of our DFT code's for one segregation energy each and any shift, and a finer k-mesh moved those by up to 0.04 eV. A longer search found no lower site for that energy but for a form of Se in Si that only a dense sheet can take. A slab thinner by a fifth moved four dopants' energies at one contact by up to 0.07 eV from the semiconductor's interior and 0.13 eV from the metal's.", "limits": "This is one ordered interface at 0 K, with one dopant atom in each cell. It has no steps, dislocations, vacancies, clusters or second phases, which can dominate a real sample, and nothing tests whether so much of the dopant would dissolve.", "interface": "Calculated figures here are r²SCAN's, unless another method is named. PtSi (MnP type, space group Pnma, with a = 5.61, b = 3.61 and c = 5.95 Å before straining) is laid with its (110) face on Si(111), and its [0 0 1] direction along the semiconductor's [1 0 −1]. The semiconductor has r²SCAN's own lattice, and the contact is strained to fit it, by −2.9% along that direction and −0.1% across it. That leaves it under a mean compression of 2.8 GPa, which a relaxed film lacks. That stress raises a dopant's energy inside the contact by about 0.09 eV for each 5 Å³ that it adds, and does the opposite for one that shrinks the crystal. This orientation was picked because it fits a small cell, and needn't be the one in which a real film grows. Inside the contact, atoms have relaxed 0.09 Å (root mean square) off the strained crystal's sites. The Si ends in a plane of 6 Si. The next plane has 6 Si, and the one over it 5 Pt. At the interface, 3 Si and 1 Pt lie off the contact's own sites, and are counted with it. The bonds from the semiconductor to the contact, up to 1.2 times the sum of the covalent radii, are 6 Si–Si of 2.29 to 2.46 Å. The contact lacks 1 Pt, whose site 3.7 Å over the boundary is empty. The slab has 29 Å of the semiconductor under 16 Å of the contact. The contact's far face is held on the strained crystal's sites, and is bare. Hydrogen closes every bond of the semiconductor's far face. The learned potential PET-MAD searched over where each crystal ends and how the two lie, with single atoms of Pt and Si added or removed, and r²SCAN relaxed 10 of its lowest structures. The lowest of those was taken. Short anneals with that potential then found no lower arrangement of the same atoms, and in r²SCAN another is only 0.17 eV higher. The search may have missed a lower structure, and kept only abrupt ones, so any mixing or further reaction of the two crystals is left out. The structure wasn't compared with a measured one.", "definitions": "The segregation energy is that of the cell with Ni on the lowest site found at the interface, less that with it on the lowest found in one side's interior, both in place of Pt. It is negative where the dopant prefers the interface, which reaches from about 3.1 Å under the boundary to 3.6 Å over it. The boundary is the height at which Si, below, meets PtSi. The energies in sites count from that lowest site at the interface. Every cell is neutral and has one dopant, so in an interior too the dopants form a sheet. Its carriers can pass to the other side, 1 to 2 nm away, so that reference isn't a bulk crystal's at a set Fermi level. The shift is the doped cell's barrier for electrons less the clean cell's, from the electrostatic potential at the deep atoms of each side, so that it includes any band bending in the first 1 to 2 nm. The barrier for holes changes by as much the other way. A barrier lies between the Fermi level and a band edge of bulk Si, and is negative where the Fermi level is in that band. Ni was also tried in place of Si or as an interstitial, with DFT only where the potential put that near the lowest. Sites that replace different atoms are compared at the chemical potentials that the crystals Si and PtSi set.", "dopant_density_in_1e14_per_cm2": 1.3, "segregation_energy_eV": {"from the interior of PtSi": {"r2SCAN": 0.15, "HSE06": 0.15}}, "electron_barrier_shift_eV": {"r2SCAN": 0.01, "HSE06": 0.01}, "lowest_site_at_the_interface": {"relaxed_in": "r2SCAN", "place": "the second atomic layer of PtSi", "sort": "in place of Pt", "height_over_the_boundary_A": 2.2, "neighbours": "5 Si at 2.21 to 2.41 Å and 3 Pt at 2.68 to 2.88 Å", "replaces_atom": 135}, "barriers_eV": {"r2SCAN": {"clean": {"for electrons": 0.39, "for holes": 0.38}, "doped": {"for electrons": 0.4, "for holes": 0.37}}, "HSE06": {"clean": {"for electrons": 0.56, "for holes": 0.59}, "doped": {"for electrons": 0.57, "for holes": 0.58}}}, "at_a_lower_density_in_r2SCAN": {"dopant_density_in_1e14_per_cm2": 0.65, "segregation_energy_eV": {"from the interior of PtSi": 0.12}, "electron_barrier_shift_eV": 0.01, "neighbours_at_the_interface": "5 Si at 2.21 to 2.40 Å and 3 Pt at 2.68 to 2.89 Å"}, "over_all_sorts_of_site_in_r2SCAN": {"lowest_sort": {"at the interface": "in place of Pt", "inside Si": "as an interstitial", "inside PtSi": "in place of Pt"}, "segregation_energy_eV": {"from the interior of Si": -1.59, "from the interior of PtSi": 0.15}, "electron_barrier_shift_eV": 0.01}, "sites": [{"relaxed_in": "r2SCAN", "place": "the interior of Si", "sort": "as an interstitial", "height_over_the_boundary_A": -13.7, "neighbours": "6 Si at 2.29 to 2.37 Å", "counts_as_the_interface": false, "energy_eV": {"r2SCAN": 1.61}}, {"relaxed_in": "r2SCAN", "place": "the interior of Si", "sort": "as an interstitial", "height_over_the_boundary_A": -12.6, "neighbours": "6 Si at 2.29 to 2.36 Å", "counts_as_the_interface": false, "energy_eV": {"r2SCAN": 1.59}}, {"relaxed_in": "r2SCAN", "place": "the interface", "sort": "as an interstitial", "height_over_the_boundary_A": 1.2, "neighbours": "5 Si at 2.23 to 2.64 Å and 2 Pt at 2.73 Å", "counts_as_the_interface": true, "energy_eV": {"r2SCAN": 0.04}, "electron_barrier_shift_eV": {"r2SCAN": 0.12}}, {"relaxed_in": "r2SCAN", "place": "the second atomic layer of PtSi", "sort": "in place of Pt", "height_over_the_boundary_A": 2.2, "neighbours": "5 Si at 2.21 to 2.41 Å and 3 Pt at 2.68 to 2.88 Å", "replaces_atom": 135, "counts_as_the_interface": true, "energy_eV": {"r2SCAN": 0.0, "HSE06": 0.0}, "electron_barrier_shift_eV": {"r2SCAN": 0.01, "HSE06": 0.01}}, {"relaxed_in": "r2SCAN", "place": "the second atomic layer of PtSi", "sort": "in place of Pt", "height_over_the_boundary_A": 2.3, "neighbours": "6 Si at 2.24 to 2.52 Å and 2 Pt at 2.72 to 2.81 Å", "replaces_atom": 134, "counts_as_the_interface": true, "energy_eV": {"r2SCAN": 0.18}, "electron_barrier_shift_eV": {"r2SCAN": -0.01}}, {"relaxed_in": "r2SCAN", "place": "the second atomic layer of PtSi", "sort": "in place of Pt", "height_over_the_boundary_A": 2.4, "neighbours": "5 Si at 2.20 to 2.43 Å and 2 Pt at 2.73 to 2.90 Å", "replaces_atom": 149, "counts_as_the_interface": true, "energy_eV": {"r2SCAN": 0.19}, "electron_barrier_shift_eV": {"r2SCAN": 0.01}}, {"relaxed_in": "r2SCAN", "place": "the third atomic layer of PtSi", "sort": "in place of Pt", "height_over_the_boundary_A": 3.6, "neighbours": "6 Si at 2.31 to 2.90 Å and 4 Pt at 2.83 to 2.94 Å", "replaces_atom": 150, "counts_as_the_interface": true, "energy_eV": {"r2SCAN": 0.19}, "electron_barrier_shift_eV": {"r2SCAN": 0.02}}, {"relaxed_in": "r2SCAN", "place": "the interior of PtSi", "sort": "in place of Pt", "height_over_the_boundary_A": 8.4, "neighbours": "6 Si at 2.30 to 2.65 Å and 4 Pt at 2.76 to 2.91 Å", "replaces_atom": 188, "counts_as_the_interface": false, "energy_eV": {"r2SCAN": -0.15, "HSE06": -0.15}}, {"relaxed_in": "r2SCAN", "place": "the interior of PtSi", "sort": "in place of Pt", "height_over_the_boundary_A": 10.0, "neighbours": "6 Si at 2.32 to 2.68 Å and 4 Pt at 2.78 to 2.88 Å", "replaces_atom": 190, "counts_as_the_interface": false, "energy_eV": {"r2SCAN": -0.13}}], "change_in_an_electrons_potential_energy": {"about": "In r²SCAN, with the dopant on that lowest site: the median over the other atoms in slices of 4 Å, against the deep atoms of Si.", "height_over_the_boundary_A": [-30, -27, -23, -18, -14, -10, -6, -2, 2, 6, 10, 14, 16], "eV": [0.0, 0.0, 0.0, 0.0, 0.0, 0.0, 0.0, -0.01, 0.0, -0.01, -0.02, -0.01, -0.01]}, "structures": {"about": "Cartesian positions in Å, both relaxed in r²SCAN. The doped one has the lowest site at the interface, and began from PET-MAD's relaxed structure. Atoms count from 1.", "cell": [[0.0, 6.6678, 0.0], [-11.5489, 0.0, 0.0], [0.0, 0.0, 61.2814]], "boundary_z": 38.18, "held_atoms": [1, 2, 8, 9, 15, 16, 22, 23, 29, 30, 36, 37, 43, 44, 45, 46, 47, 48, 179, 180, 181, 182, 183, 184, 185, 203, 204, 205, 206, 207, 208, 209], "clean": ["Si -3.852 2.207 7.995", "Si -1.927 3.318 8.755", "Si -1.927 3.312 11.110", "Si -0.002 4.423 11.896", "Si -0.003 4.419 14.253", "Si -9.627 5.529 15.039", "Si -9.627 5.525 17.397", "Si -5.777 5.540 7.995", "Si -3.852 6.652 8.755", "Si -3.852 6.646 11.109", "Si -1.927 1.089 11.896", "Si -1.927 1.085 14.253", "Si -0.003 2.195 15.039", "Si -0.003 2.191 17.397", "Si -0.002 2.207 7.995", "Si -9.627 3.318 8.755", "Si -9.627 3.312 11.110", "Si -7.702 4.423 11.896", "Si -7.702 4.419 14.253", "Si -5.777 5.529 15.039", "Si -5.777 5.525 17.396", "Si -1.927 5.540 7.995", "Si -0.002 6.652 8.755", "Si -0.002 6.646 11.110", "Si -9.627 1.089 11.896", "Si -9.627 1.085 14.253", "Si -7.702 2.195 15.039", "Si -7.702 2.191 17.397", "Si -7.702 2.207 7.995", "Si -5.777 3.318 8.755", "Si -5.777 3.312 11.109", "Si -3.852 4.423 11.896", "Si -3.852 4.419 14.253", "Si -1.927 5.529 15.039", "Si -1.928 5.524 17.397", "Si -9.627 5.540 7.995", "Si -7.702 6.652 8.755", "Si -7.702 6.646 11.109", "Si -5.777 1.089 11.896", "Si -5.777 1.085 14.253", "Si -3.852 2.195 15.040", "Si -3.852 2.191 17.397", "H -3.852 2.207 6.500", "H -5.777 5.540 6.500", "H -0.002 2.207 6.500", "H -1.927 5.540 6.500", "H -7.702 2.207 6.500", "H -9.627 5.540 6.500", "Si -7.702 6.635 18.183", "Si -7.702 6.631 20.540", "Si -5.777 1.074 21.326", "Si -5.777 1.070 23.684", "Si -3.851 2.179 24.472", "Si -3.851 2.175 26.831", "Si -1.925 3.284 27.621", "Si -1.924 3.279 29.981", "Si 0.004 4.394 30.771", "Si -11.539 4.393 33.133", "Si -9.615 5.519 33.952", "Si -9.627 3.301 18.183", "Si -9.627 3.297 20.540", "Si -7.703 4.408 21.327", "Si -7.704 4.404 23.685", "Si -5.777 5.514 24.467", "Si -5.777 5.509 26.823", "Si -3.851 6.616 27.610", "Si -3.850 6.608 29.966", "Si -1.942 1.057 30.776", "Si -1.953 1.049 33.141", "Si 0.000 2.147 33.860", "Si -3.852 6.635 18.182", "Si -3.853 6.630 20.540", "Si -1.928 1.072 21.326", "Si -1.929 1.067 23.684", "Si -0.005 2.177 24.469", "Si -0.006 2.171 26.826", "Si -9.632 3.282 27.608", "Si -9.634 3.276 29.962", "Si -7.717 4.388 30.742", "Si -7.726 4.386 33.095", "Si -5.800 5.490 33.830", "Si -5.777 3.302 18.183", "Si -5.777 3.298 20.541", "Si -3.852 4.407 21.327", "Si -3.851 4.403 23.685", "Si -1.926 5.512 24.473", "Si -1.924 5.507 26.831", "Si -0.005 6.621 27.628", "Si -0.005 6.619 29.991", "Si -9.616 1.056 30.761", "Si -9.601 1.056 33.121", "Si -7.660 2.169 33.891", "Si -0.003 6.635 18.183", "Si -0.003 6.630 20.540", "Si -9.628 1.073 21.326", "Si -9.628 1.068 23.683", "Si -7.704 2.179 24.467", "Si -7.705 2.174 26.823", "Si -5.781 3.285 27.606", "Si -5.785 3.281 29.960", "Si -3.858 4.380 30.748", "Si -3.864 4.368 33.101", "Si -1.943 5.473 33.883", "Si -1.927 3.301 18.183", "Si -1.927 3.296 20.541", "Si -0.003 4.407 21.327", "Si -0.002 4.402 23.685", "Si -9.629 5.514 24.474", "Si -9.629 5.510 26.834", "Si -7.700 6.620 27.612", "Si -7.696 6.616 29.969", "Si -5.766 1.061 30.747", "Si -5.752 1.060 33.101", "Si -3.867 2.178 33.982", "Si -9.608 5.521 36.344", "Si -7.639 -0.007 37.115", "Si -6.951 -0.052 39.418", "Si -0.013 2.095 36.195", "Si -9.594 3.217 36.851", "Si -9.608 3.187 39.135", "Si -5.817 5.487 36.163", "Si -3.903 6.565 36.942", "Si -4.335 6.084 39.184", "Si -7.605 2.176 36.253", "Si -5.792 3.370 37.217", "Si -5.982 4.201 39.527", "Si -1.959 5.430 36.228", "Si -0.075 6.554 37.040", "Si -0.489 6.509 39.362", "Si -3.883 2.185 36.387", "Si -1.878 3.214 37.075", "Si -1.465 3.092 39.383", "Pt -2.300 5.265 40.411", "Pt -11.103 1.701 40.481", "Pt -11.180 4.496 40.274", "Pt -1.723 0.755 42.190", "Si -10.027 6.392 41.382", "Si -0.925 4.777 42.452", "Si -3.075 2.366 40.935", "Pt -2.536 3.163 43.430", "Pt -11.073 6.275 43.600", "Pt -10.482 2.125 44.845", "Pt -1.793 5.397 45.136", "Si -9.821 4.526 44.544", "Si -1.192 2.918 45.481", "Si -3.062 0.546 44.104", "Si -0.095 2.467 42.759", "Pt -8.281 4.800 40.372", "Pt -5.227 1.336 40.470", "Pt -4.718 3.984 41.656", "Pt -7.609 0.552 41.910", "Si -3.901 6.458 41.647", "Si -6.941 4.788 42.402", "Si -8.968 2.427 41.285", "Pt -8.206 3.086 43.467", "Pt -5.358 6.225 43.523", "Pt -4.724 2.067 44.913", "Pt -7.555 5.384 45.150", "Si -4.067 4.538 44.557", "Si -6.956 2.919 45.561", "Si -8.841 0.473 44.016", "Si -5.951 2.148 42.805", "Pt -2.478 1.158 46.547", "Pt -11.125 4.328 46.629", "Pt -10.481 0.140 48.031", "Pt -1.800 3.454 48.199", "Si -9.838 2.607 47.628", "Si -1.174 0.973 48.625", "Si -3.079 5.241 47.151", "Si -0.178 0.328 45.985", "Pt -2.472 5.855 49.625", "Pt -11.104 2.452 49.676", "Pt -10.495 4.821 51.179", "Pt -1.780 1.503 51.172", "Si -9.821 0.681 50.695", "Si -1.231 5.729 51.818", "Si -3.085 3.313 50.243", "Si -0.193 5.005 49.117", "Pt -2.461 3.920 52.719", "Pt -11.122 0.528 52.673", "Pt -10.461 2.881 54.221", "Pt -1.799 6.273 54.267", "Si -9.849 5.413 53.706", "Si -1.187 3.741 54.781", "Si -3.072 1.388 53.234", "Si -0.204 3.002 52.306", "Pt -8.269 1.156 46.547", "Pt -5.337 4.373 46.639", "Pt -4.711 0.131 48.035", "Pt -7.574 3.476 48.182", "Si -4.054 2.616 47.614", "Si -6.973 0.978 48.618", "Si -8.885 5.240 47.133", "Si -5.983 0.302 45.994", "Pt -8.251 5.853 49.632", "Pt -5.331 2.438 49.654", "Pt -4.718 4.812 51.173", "Pt -7.555 1.508 51.166", "Si -4.046 0.677 50.688", "Si -7.005 5.729 51.817", "Si -8.861 3.320 50.239", "Si -5.976 5.006 49.134", "Pt -8.235 3.920 52.719", "Pt -5.348 0.528 52.673", "Pt -4.686 2.881 54.221", "Pt -7.574 6.273 54.267", "Si -4.074 5.413 53.706", "Si -6.962 3.741 54.781", "Si -8.847 1.388 53.234", "Si -5.978 3.001 52.304"], "doped": ["Si -3.852 2.207 8.055", "Si -1.927 3.318 8.815", "Si -1.928 3.310 11.169", "Si -0.003 4.420 11.956", "Si -0.003 4.413 14.312", "Si -9.628 5.523 15.098", "Si -9.628 5.516 17.455", "Si -5.777 5.540 8.055", "Si -3.852 6.652 8.815", "Si -3.853 6.644 11.169", "Si -1.928 1.086 11.956", "Si -1.928 1.079 14.313", "Si -0.004 2.189 15.098", "Si -0.004 2.182 17.455", "Si -0.002 2.207 8.055", "Si -9.626 3.318 8.815", "Si -9.627 3.310 11.169", "Si -7.702 4.420 11.956", "Si -7.703 4.413 14.312", "Si -5.778 5.523 15.098", "Si -5.779 5.516 17.455", "Si -1.927 5.540 8.055", "Si -0.002 6.652 8.815", "Si -0.003 6.644 11.169", "Si -9.627 1.086 11.956", "Si -9.628 1.079 14.313", "Si -7.703 2.189 15.098", "Si -7.703 2.183 17.456", "Si -7.702 2.207 8.055", "Si -5.777 3.318 8.815", "Si -5.777 3.310 11.169", "Si -3.852 4.420 11.956", "Si -3.853 4.413 14.312", "Si -1.928 5.523 15.098", "Si -1.929 5.516 17.455", "Si -9.626 5.540 8.055", "Si -7.702 6.652 8.815", "Si -7.702 6.644 11.169", "Si -5.777 1.086 11.956", "Si -5.778 1.079 14.313", "Si -3.853 2.189 15.099", "Si -3.854 2.182 17.456", "H -3.852 2.207 6.560", "H -5.777 5.540 6.560", "H -0.002 2.207 6.560", "H -1.927 5.540 6.560", "H -7.701 2.207 6.560", "H -9.626 5.540 6.560", "Si -7.703 6.626 18.241", "Si -7.704 6.620 20.598", "Si -5.778 1.062 21.383", "Si -5.778 1.056 23.740", "Si -3.852 2.165 24.529", "Si -3.851 2.158 26.887", "Si -1.925 3.267 27.676", "Si -1.924 3.259 30.035", "Si 0.004 4.373 30.825", "Si -11.538 4.366 33.186", "Si -9.611 5.501 33.982", "Si -9.628 3.292 18.241", "Si -9.629 3.286 20.598", "Si -7.704 4.396 21.385", "Si -7.705 4.390 23.742", "Si -5.778 5.499 24.524", "Si -5.778 5.492 26.879", "Si -3.853 6.599 27.669", "Si -3.853 6.589 30.025", "Si -1.944 1.038 30.830", "Si -1.956 1.028 33.193", "Si -0.001 2.117 33.912", "Si -3.854 6.626 18.241", "Si -3.854 6.619 20.598", "Si -1.930 1.061 21.383", "Si -1.929 1.053 23.740", "Si -0.006 2.163 24.526", "Si -0.006 2.155 26.882", "Si -9.631 3.267 27.661", "Si -9.633 3.260 30.014", "Si -7.713 4.368 30.795", "Si -7.719 4.364 33.146", "Si -5.795 5.470 33.884", "Si -5.778 3.293 18.242", "Si -5.779 3.286 20.599", "Si -3.853 4.395 21.385", "Si -3.852 4.389 23.743", "Si -1.928 5.498 24.530", "Si -1.926 5.491 26.889", "Si -0.006 6.605 27.685", "Si -0.006 6.600 30.049", "Si -9.614 1.040 30.810", "Si -9.600 1.039 33.166", "Si -7.668 2.152 33.961", "Si -0.004 6.626 18.241", "Si -0.005 6.619 20.598", "Si -9.629 1.061 21.383", "Si -9.629 1.055 23.740", "Si -7.704 2.165 24.523", "Si -7.704 2.158 26.879", "Si -5.780 3.268 27.662", "Si -5.782 3.262 30.016", "Si -3.856 4.361 30.806", "Si -3.858 4.347 33.161", "Si -1.936 5.455 33.938", "Si -1.929 3.292 18.242", "Si -1.929 3.285 20.599", "Si -0.004 4.395 21.385", "Si -0.004 4.388 23.743", "Si -9.630 5.501 24.531", "Si -9.630 5.496 26.890", "Si -7.700 6.603 27.668", "Si -7.694 6.597 30.025", "Si -5.767 1.045 30.810", "Si -5.755 1.044 33.169", "Si -3.865 2.158 34.048", "Si -9.600 5.499 36.361", "Si -7.640 -0.038 37.161", "Si -6.966 -0.100 39.458", "Si -0.013 2.054 36.246", "Si -9.618 3.209 36.901", "Si -9.815 3.298 39.170", "Si -5.810 5.464 36.216", "Si -3.889 6.535 36.996", "Si -4.318 6.032 39.234", "Si -7.622 2.157 36.330", "Si -5.798 3.346 37.273", "Si -6.009 4.192 39.565", "Si -1.940 5.408 36.283", "Si -0.048 6.511 37.113", "Si -0.385 6.372 39.454", "Si -3.877 2.161 36.457", "Si -1.862 3.191 37.124", "Si -1.392 3.113 39.422", "Pt -2.231 5.215 40.461", "Pt -11.104 1.700 40.485", "Ni -11.220 4.429 40.454", "Pt -1.708 0.769 42.184", "Si -10.063 6.330 41.382", "Si -0.905 4.779 42.480", "Si -3.057 2.356 40.918", "Pt -2.526 3.164 43.453", "Pt -11.067 6.289 43.621", "Pt -10.484 2.146 44.834", "Pt -1.791 5.411 45.139", "Si -9.818 4.538 44.566", "Si -1.186 2.927 45.489", "Si -3.053 0.567 44.097", "Si -0.072 2.500 42.732", "Pt -8.363 4.756 40.454", "Pt -5.206 1.307 40.481", "Pt -4.708 3.963 41.656", "Pt -7.619 0.551 41.867", "Si -3.871 6.431 41.659", "Si -6.924 4.785 42.427", "Si -8.977 2.445 41.275", "Pt -8.208 3.087 43.477", "Pt -5.351 6.236 43.525", "Pt -4.726 2.079 44.911", "Pt -7.551 5.397 45.143", "Si -4.066 4.544 44.563", "Si -6.957 2.925 45.564", "Si -8.835 0.495 44.001", "Si -5.958 2.138 42.796", "Pt -2.476 1.164 46.545", "Pt -11.123 4.329 46.648", "Pt -10.481 0.145 48.026", "Pt -1.801 3.452 48.200", "Si -9.836 2.605 47.637", "Si -1.174 0.974 48.626", "Si -3.077 5.243 47.150", "Si -0.173 0.344 45.981", "Pt -2.473 5.857 49.623", "Pt -11.104 2.450 49.685", "Pt -10.495 4.823 51.177", "Pt -1.782 1.503 51.174", "Si -9.820 0.679 50.696", "Si -1.232 5.730 51.817", "Si -3.086 3.313 50.244", "Si -0.194 5.007 49.117", "Pt -2.461 3.920 52.719", "Pt -11.122 0.528 52.674", "Pt -10.461 2.881 54.221", "Pt -1.799 6.273 54.267", "Si -9.849 5.413 53.706", "Si -1.187 3.741 54.781", "Si -3.072 1.388 53.234", "Si -0.204 3.002 52.306", "Pt -8.271 1.159 46.543", "Pt -5.336 4.372 46.646", "Pt -4.710 0.136 48.027", "Pt -7.573 3.476 48.184", "Si -4.056 2.615 47.620", "Si -6.973 0.980 48.617", "Si -8.880 5.247 47.132", "Si -5.982 0.312 45.990", "Pt -8.251 5.853 49.630", "Pt -5.332 2.436 49.662", "Pt -4.718 4.815 51.172", "Pt -7.555 1.506 51.168", "Si -4.046 0.675 50.689", "Si -7.004 5.729 51.817", "Si -8.860 3.320 50.241", "Si -5.974 5.009 49.132", "Pt -8.235 3.920 52.719", "Pt -5.348 0.528 52.674", "Pt -4.686 2.881 54.221", "Pt -7.573 6.273 54.267", "Si -4.074 5.413 53.706", "Si -6.962 3.741 54.781", "Si -8.847 1.388 53.234", "Si -5.977 3.002 52.304"]}, "notes_on_the_results": {"warnings": ["In r²SCAN Ni lies lower inside PtSi than on any site that was found at the interface."]}, "run_times": ["r²SCAN relaxation in our DFT code, 5 runs (210 atoms): 421 to 740 s each on 16 vCPUs (AMD EPYC, Intel Xeon).", "search of the dopant's sites with the learned potential PET-MAD (210 atoms): 927 s on 16 vCPUs (AMD EPYC).", "run in our DFT code that needed a larger machine, 14 runs (210 to 211 atoms): 522 to 904 s each on 16 vCPUs (AMD EPYC).", "r²SCAN relaxation in our DFT code, 17 runs (210 to 420 atoms): 364 to 628 s each on 32 vCPUs (AMD EPYC).", "r²SCAN single point in our DFT code, 18 runs (2 to 211 atoms): 3 to 777 s each on 16 vCPUs (AMD EPYC).", "HSE06 single point in our DFT code, 3 runs (210 atoms): 313 to 368 s each on 32 vCPUs (AMD EPYC).", "HSE06 single point in our DFT code, 3 runs (210 atoms): 205 to 252 s each on 16 vCPUs (AMD EPYC).", "r²SCAN single point in our DFT code, 3 runs (420 atoms): 412 to 689 s each on 32 vCPUs (AMD EPYC).", "r²SCAN band edges of a bulk crystal in our DFT code, 2 runs (2 atoms): 5 s each on 16 vCPUs (AMD EPYC).", "HSE06 band edges of a bulk crystal in our DFT code (2 atoms): 7 s on 16 vCPUs (AMD EPYC)."]}